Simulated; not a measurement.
{"formula": "V6WRu5", "space_group": "Cmmm", "property": "magnetocrystalline anisotropy and orbital moments", "method": {"name": "r²SCAN with spin–orbit coupling, in the projected form, by second variation, summed by tetrahedra, without the spins' canting", "program": "dft", "known_error": "On 20 ferromagnetic metals in our tests, given their measured structures and orders, it had the measured easy direction for 16 and the anisotropy constant within a factor of two for 10, but another order can reverse its sign. r²SCAN has no unique form for spins that can tilt. On 60 random magnets with small cells, in the DFT code but with smearing, older PAW data and coarser k-meshes, the spin–orbit part in its multicollinear form, which we trust less, differed from the projected form's by a median of 21%, and had the other sign for 6."}, "notes": ["With so heavy an element, second variation can be a third off a self-consistent result.", "The anisotropy is for 0 K, and includes the dipolar energy. We haven't tested the orbital moments against measurements.", "An element's sites are numbered as they come in the structure.", "The remaining notes are on the crystal's structure and ground state.", "r²SCAN can give a metal moments that are too large, or that the real one lacks, and can choose the wrong order."], "caution": "Some of these results are doubtful; see the notes after them.", "values": {"anisotropy_constant_MJ_per_m3": 0.062, "anisotropy_energy_meV_per_magnetic_atom": 0.01, "easy_axis": "a", "hard_axis": "c", "direction_is_clear_of_the_k_point_error": false, "spin_magnetisation_T": 0.22, "orbital_moments_μB": {"spins along a": {"V1": -0.007, "V2": -0.011, "W": -0.007, "Ru1": 0.013, "Ru2": 0.012, "Ru3": 0.012}, "spins along b": {"V1": -0.012, "V2": -0.006, "W": -0.007, "Ru1": 0.017, "Ru2": 0.012, "Ru3": 0.011}}}, "structure": {"cell": {"a": 4.245, "b": 12.766, "c": 6.008}, "sites": [["V", "4k", 0, 0, 0.2494], ["V", "8n", 0, 0.3349, 0.2494], ["W", "2b", 0.5, 0, 0], ["Ru", "2c", 0.5, 0, 0.5], ["Ru", "4i", 0, 0.1696, 0], ["Ru", "4j", 0, 0.1677, 0.5]], "relaxed_in": "r²SCAN", "starting_structure": "a calculated one from the Alexandria database"}, "ground_state": {"method": "r²SCAN", "program": "dft", "energy_above_hull_meV_per_atom": 20, "magnetic_order": "ferromagnetic"}, "notes_on_the_results": {"notes": ["Spin–orbit coupling is added to the collinear state by second variation. In r²SCAN the spin moments within atomic spheres are V1 0.65, V2 0.65, W −0.28, Ru1 −0.21, Ru2 −0.18, Ru3 −0.16 μB.", "The easiest direction comes out as a. Spins along b cost 0.0105 meV per magnetic atom more, and along c, the hardest, 0.0284. The barrier between the first two is K = 0.062 MJ/m³, to within about 0.053 from the k-points and how they are summed. K is too near its error, so which direction is easier isn't settled.", "In meV per magnetic atom, the energy along b less that along a is made of +0.0059 from spin–orbit coupling in second variation with smearing, +0.0046 from removing the smearing and +0.0000 from the dipolar fields between the atoms (without a sample's shape). Half the change in each element's spin–orbit energy is V +0.0028, W +0.0086, Ru −0.0039. That splits what two elements cause together equally between them, and would add up to the first part if second order were exact. The shares leave out what removing the smearing adds, so they are at best a rough guide to which element causes the anisotropy.", "Orbital moments are means over a site's atoms, projected on orthogonalised (Löwdin) atomic orbitals, in second variation, and positive where parallel to the atom's spin.", "The anisotropy field 2|K|/M would be 0.72 T and the hardness 1.29, but no field, magnetic hardness or energy product is given as a value, since K's sign isn't settled.", "The dipolar part is summed over the spin density of the run without spin–orbit coupling. It leaves out each atom's field on itself, taking an atom to be all the points that lie nearest to it.", "In its projected form, r²SCAN sees the spin density only along the direction that is being tested, so a tilt of the spins away from that direction has no exchange field. Symmetry lets the spins cant when they lie along some of these directions. The projected form leaves out the energy of that canting, which can exceed the whole anisotropy, and reverse its sign.", "The finest k-mesh has 2,400 points. The directions' energies are summed on it by tetrahedra, which have no smearing but converge more slowly with the k-mesh. The density, the spin and orbital moments and the elements' shares have a Gaussian smearing of 0.1 eV. The PAW data and the cutoff, of 495 eV, are the defaults of the DFT code."]}, "run_times": {"this_property": ["r²SCAN single point (12 atoms, 300 k-points, spin-polarised): 35 s on 8 vCPUs (Intel Xeon).", "NumPy and SciPy, dipolar sum over the spin density: 7 s on 8 vCPUs (Intel Xeon).", "r²SCAN single point with force-theorem magnetic anisotropy, continued from the converged state (12 atoms, 300 k-points, 2,400-point k-mesh for the non-self-consistent bands, spin-polarised): 6.0 min on 8 vCPUs (Intel Xeon).", "Together these used 53 vCPU-minutes."]}}